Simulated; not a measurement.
{"formula": "V3C", "space_group": "Pmmn", "property": "relaxed structure and formation energy", "method": {"name": "r²SCAN", "program": "dft", "known_error": "On alloys and other crystals with few anions or none in our tests, it missed measured formation enthalpies by 0.05 eV per atom and volumes by 1.5% on average. Its competing phases and elements may have used any of our builds. Put on one zero, their energies agreed within 0.13 meV per atom in nine of ten, but about one magnetic run in fifty ended in another state."}, "notes": ["A learned potential took the relaxation's first steps, and DFT finished it. No distortion of lower symmetry was looked for, except any that an order of spins or orbitals brings, so the crystal may be unstable against one.", "The hull is built from a list of measured and predicted phases of these elements, in the same method. Most of those were relaxed by a learned potential and then loosely by DFT, which in a few left the potential's cell as it was.", "In our tests the cohesive energies of 22 transition metals missed by 0.4 eV per atom on average, and a compound carries its elements' errors in proportion.", "The states at the Fermi level are averaged over about 0.1 eV.", "A label such as V1 counts that element's sites, in the structure's order.", "The formation energy is relative to bcc V and graphite."], "values": {"formation_energy_eV_per_atom": -0.369, "energy_above_hull_meV_per_atom": 60, "cohesive_energy_eV_per_atom": 5.78, "band_gap_eV": 0.0, "states_at_fermi_level_per_eV_per_atom": 0.56, "unenhanced_sommerfeld_coefficient_mJ_per_K2_per_mol_of_atoms": 1.33, "density_g_per_cm3": 5.94, "volume_Å3_per_atom": 11.52, "magnetic_order": "none", "dimensions_of_bonding": 3, "is_polar": false, "nearest_neighbours_Å": {"V–C": 1.96}, "neighbours": {"V1": "2 C at 2.10 Å (170° apart) and 14 V at 2.72 to 3.17 Å", "V2": "2 C at 1.96 and 1.98 Å (91° apart) and 13 V at 2.48 to 3.23 Å", "C": "6 V (2 at 1.96, 2 at 1.98 and 2 at 2.10 Å) [CV₆ octahedron, angles 87 to 93°]"}, "lowest_mixture_of_other_formulas": [{"formula": "V2C", "space_group": "Pnma", "share_of_atoms": 0.75, "formation_energy_eV_per_atom": -0.572, "structure_is_by_analogy": true}, {"formula": "V", "share_of_atoms": 0.25}], "energy_above_that_mixture_meV_per_atom": 60}, "structure": {"origin_choice": 2, "cell": {"a": 4.182, "b": 7.876, "c": 2.798}, "sites": [["V", "2a", 0.25, 0.25, 0.0554], ["V", "4e", 0.25, 0.5744, 0.3868], ["C", "2b", 0.25, 0.75, 0.8811]], "relaxed_in": "r²SCAN", "before_relaxation": {"source": "a calculated one from the Open Quantum Materials Database", "space_group": "Pmmn", "origin_choice": 2, "cell": {"a": 4.18, "b": 7.863, "c": 2.808}, "sites": [["V", "2a", 0.25, 0.25, 0.0556], ["V", "4e", 0.25, 0.5729, 0.3883], ["C", "2b", 0.25, 0.75, 0.8833]]}}, "notes_on_the_results": {"notes": ["Another structure of this formula, one from Alexandria in space group Cmcm, lies 31 meV per atom below the crystal. That structure has a formation energy of −0.400 eV per atom and 10.7 Å³ per atom, and is listed with 8 atoms in its primitive cell. On its own mesh of k-points, that structure's gap is zero in r²SCAN.", "The V₂C in the mixture lies 9 meV per atom below a measured form, which is in space group Pbcn (COD 1533881).", "No lower state came from starting with parallel or opposed spins."]}, "run_times": {"relaxation_and_ground_state": ["The learned potential PET-OMat, first guess at the structure, which DFT may not use (8 atoms): 12 s on 4 vCPUs (AMD EPYC).", "r²SCAN single point, 11 runs (8 atoms): from 7 s (324 k-points, light settings) to 33 s (324 k-points, spin-polarised, light settings) on 4 vCPUs (Intel Xeon), summing to 3.5 min.", "r²SCAN single point, 2 runs (16 atoms, 180 k-points, spin-polarised, light settings): 6 to 7 s each on 16 vCPUs (AMD EPYC).", "r²SCAN relaxation (8 atoms, 420 k-points, 6 steps): 7 s on 16 vCPUs (AMD EPYC).", "r²SCAN single point with band energies (8 atoms, 504 k-points, bands at 380 k-points): 7 s on 16 vCPUs (AMD EPYC).", "Together these used 22 vCPU-minutes."]}}